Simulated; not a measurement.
{"formula": "Na3Mn2TaS6", "space_group": "C2/m", "property": "magnetic ground state among collinear orders", "method": {"name": "r²SCAN", "program": "dft", "known_error": "On insulators without a U in our tests, it told rightly whether a magnet has a net moment or is an antiferromagnet in 124 of 135, missed measured ordered moments by 0.4 μB on average, and gave an order to 9 of 22 that really have none. Its competing phases and elements may have used any of our builds. Put on one zero, their energies agreed within 0.13 meV per atom in nine of ten, but about one magnetic run in fifty ended in another state."}, "notes": ["The moments are spins alone, and a site's is that within a sphere whose radius is about 0.4 of its atom's shortest bond.", "The values with spin–orbit coupling rest on a further run, with no atom moved and the spins started along c. All the others leave it out."], "caution": "Some of these results are doubtful; see the notes after them.", "structure": {"cell": {"a": 6.422, "b": 11.127, "c": 6.856, "beta": 108.25}, "sites": [["Na", "2a", 0, 0, 0], ["Na", "4g", 0, 0.3299, 0], ["Mn", "4h", 0, 0.1662, 0.5], ["Ta", "2d", 0, 0.5, 0.5], ["S", "4i", 0.253, 0, 0.7129], ["S", "8j", 0.2307, 0.3404, 0.7135]], "relaxed_in": "r²SCAN", "starting_structure": "a calculated one from the Alexandria database"}, "values": {"magnetic_order": "antiferromagnetic", "kind_of_order_is_decided_in_this_method": true, "net_moment_μB_per_formula_unit": 0.0, "site_moments_μB": {"Mn": [4.33, -4.33]}, "with_spin_orbit": {"sizes_of_spin_moments_μB": {"Mn": 4.32}}, "without_it_on_the_same_k_points": {"sizes_of_spin_moments_μB": {"Mn": 4.33}}, "list_of_orders": [{"order": "the ground state's order (spins opposed in all of the Mn–Mn pairs at 3.71 Å and half at 6.86 Å)", "energy_meV_per_magnetic_atom": -36}, {"order": "spins opposed in 2/3 of the Mn–Mn pairs at 3.71 Å and 1/4 at 6.86 Å", "energy_meV_per_magnetic_atom": -22}, {"order": "spins opposed in 2/3 of the Mn–Mn pairs at 3.71 Å and 3/4 at 6.86 Å", "energy_meV_per_magnetic_atom": -22}, {"order": "spins opposed in 2/3 of the Mn–Mn pairs at 3.71 Å and half at 6.86 Å", "energy_meV_per_magnetic_atom": -21}, {"order": "parallel spins", "energy_meV_per_magnetic_atom": 0}]}, "ground_state": {"method": "r²SCAN", "program": "dft", "energy_above_hull_meV_per_atom": 19}, "notes_on_the_results": {"notes": ["By their coarse meshes of k-points, the list's energies can be several meV off.", "Spins are opposed in all of the Mn–Mn pairs at 3.71 Å. The spins form alternating (010) layers, 1.9 to 3.7 Å apart.", "This is the lowest state found from 12 collinear starts. The list's distances and energies, per Mn, are from rougher runs with fewer k-points, on the structure relaxed from parallel spins. With the full k-points, and relaxed only where that promised a gain, this state lies 36 meV per Mn below parallel spins. Relaxing this order promised next to no gain, so its structure is the one to which the parallel start relaxed. The list leaves out further states, from −17.2 up.", "Without a U, the gap in r²SCAN of a compound with moments on an open d shell can be several times too narrow."]}}